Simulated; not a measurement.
{"formula": "BaMo2O3(PO4)(P2O7)", "space_group": "Cc", "property": "Bader charges", "method": {"name": "r²SCAN+U (U = 2.7 eV on Mo), with Bader's analysis of the density", "program": "our DFT code", "known_error": "In our tests on over 100 crystals, our DFT code's and VASP's mean charges of an element differed by 0.01 e in the median, and by about 0.3 e at most, in perchlorates, where our DFT code's match a calculation with all the electrons."}, "notes": ["Sites are numbered by element in the order of the structure's list, and are given only where an element's atoms differ by 0.05 e or more.", "A Bader charge is not an oxidation state: in a salt it's usually smaller, and in an alloy it also counts how the atoms share the space.", "Our own script averages the atoms' charges, and gives any maximum of the density on a bond between two like atoms of a non-metal or metalloid to those atoms.", "The remaining notes are on the crystal's structure and ground state.", "The gap in r²SCAN+U may be too narrow, but a U on Mo or W can also open a gap in a crystal that is really a metal.", "r²SCAN+U can choose the wrong magnetic order, or give one to a crystal that really has none.", "A U can give moments to a compound with one d electron that really has none, as it does the metal SrVO₃, and VO₂, whose ions really pair."], "caution": "The crystal's structure or ground state is in some doubt; see the notes after the results.", "structure": {"cell": {"a": 13.123, "b": 9.698, "c": 8.673, "beta": 99.54}, "sites": [["Ba", "4a", -0.0013, 0.0434, -0.0025], ["Mo", "4a", 0.1529, 0.3326, 0.3436], ["Mo", "4a", 0.348, 0.1506, 0.1687], ["P", "4a", 0.0087, 0.4313, 0.0031], ["P", "4a", 0.2207, 0.1146, 0.8079], ["P", "4a", 0.2842, 0.3926, 0.6966], ["O", "4a", 0.0552, 0.3327, 0.1376], ["O", "4a", 0.0812, 0.2284, 0.439], ["O", "4a", 0.0913, 0.4945, 0.9192], ["O", "4a", 0.1135, 0.0629, 0.7481], ["O", "4a", 0.2225, 0.2758, 0.7703], ["O", "4a", 0.2284, 0.4773, 0.2275], ["O", "4a", 0.2327, 0.2062, 0.2717], ["O", "4a", 0.2352, 0.1093, 0.9882], ["O", "4a", 0.2699, 0.3644, 0.5184], ["O", "4a", 0.3095, 0.0498, 0.7436], ["O", "4a", 0.3829, 0.3087, 0.1152], ["O", "4a", 0.3976, 0.394, 0.7585], ["O", "4a", 0.4402, 0.1632, 0.3872], ["O", "4a", 0.4511, 0.046, 0.0705]], "relaxed_in": "r²SCAN+U (U = 2.7 eV on Mo)", "starting_structure": "a calculated one from the Materials Project"}, "values": {"mean_charges_e": {"Ba": 1.74, "Mo": 2.85, "P": 3.9, "O": -1.37}, "charges_of_unlike_sites_e": {"Mo1": 2.94, "Mo2": 2.75, "O1": -1.45, "O2": -0.81, "O3": -1.45, "O4": -1.55, "O5": -1.61, "O6": -1.49, "O7": -0.99, "O8": -1.46, "O9": -1.45, "O10": -1.51, "O11": -0.84, "O12": -1.55, "O13": -1.49, "O14": -1.46}, "mean_basin_volumes_Å3": {"Ba": 25.2, "Mo": 9.2, "P": 2.8, "O": 15.7}}, "ground_state": {"method": "r²SCAN+U", "program": "our DFT code", "energy_above_hull_meV_per_atom": 0, "magnetic_order": "ferromagnetic", "kind_of_order_is_decided_in_this_method": false}, "notes_on_the_results": {"notes": ["The remaining notes are on the crystal's structure and ground state.", "The magnetic order is undecided, since the lowest states are too close to rank with confidence.", "The gap depends on the order: in r²SCAN+U and on the same k-points, another state, with opposed spins and no net moment, has a gap that is 0.20 eV wider."]}, "run_times": {"this_property": ["Our DFT code, r²SCAN+U single point with Bader charges (40 atoms, 96 k-points, spin-polarised): 2.6 min on 16 vCPUs (AMD EPYC)."]}}